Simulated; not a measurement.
{"formula": "Ca2YSn9", "space_group": "P4/mmm", "property": "Mössbauer parameters", "of": {"nucleus": "119Sn"}, "method": {"name": "r²SCAN", "program": "dft", "known_error": "In our tests its isomer shifts missed 27 measured ones by 0.12 mm/s on average, and its splittings were typically a quarter off, and too large for tin(II)."}, "notes": ["The parameters are for atoms at rest. Velocities are for the γ ray of 23.87 keV. The splitting has the sign of eQVzz, for the excited level's tabulated quadrupole moment Q of −132 mb (Stone, IAEA, INDC(NDS)-0833, 2021). A site's number counts its element's sites in the structure's order.", "The isomer shift is against CaSnO₃ or SnO₂, from the density at the nucleus by a straight line that is fitted to the measured shifts of 27 sites. How well it ranks similar crystals hasn't been tested.", "Spin–orbit coupling is left out, which can move the gradients at and beside Sn. In our tests it moved some heavy elements' by next to nothing, and Bi's in Bi₂Se₃ by over half.", "The remaining notes are on the crystal's structure and ground state.", "r²SCAN puts grey tin, the reference for Sn, about 0.1 eV per atom too far below white tin, the metal (against the real difference in Mehl et al., arXiv:2010.07168). So a metal's formation energy can be about 0.1 eV too high for each Sn atom, as our fit to measured intermetallics also finds, with a wide scatter. That changes its energy above the hull only where elemental Sn is a competing phase."], "structure": {"cell": {"a": 4.719, "c": 14.155}, "sites": [["Ca", "2g", 0, 0, 0.3318], ["Y", "1a", 0, 0, 0], ["Sn", "1c", 0.5, 0.5, 0], ["Sn", "2e", 0, 0.5, 0.5], ["Sn", "2h", 0.5, 0.5, 0.3346], ["Sn", "4i", 0, 0.5, 0.1659]], "relaxed_in": "r²SCAN", "starting_structure": "a calculated one from the Alexandria database"}, "values": {"sites": {"Sn1": {"isomer_shift_mm_per_s": 2.47, "quadrupole_splitting_mm_per_s": -1.29, "Vzz_1e21_V_per_m2": 15.5, "asymmetry": 0, "Vzz_axis": "along c"}, "Sn2": {"isomer_shift_mm_per_s": 2.57, "quadrupole_splitting_mm_per_s": -1.07, "Vzz_1e21_V_per_m2": 12.9, "asymmetry": 0.05, "Vzz_axis": "at right angles to c"}, "Sn3": {"isomer_shift_mm_per_s": 2.59, "quadrupole_splitting_mm_per_s": -1.1, "Vzz_1e21_V_per_m2": 13.3, "asymmetry": 0, "Vzz_axis": "along c"}, "Sn4": {"isomer_shift_mm_per_s": 2.53, "quadrupole_splitting_mm_per_s": -1.22, "Vzz_1e21_V_per_m2": 14.7, "asymmetry": 0.04, "Vzz_axis": "at right angles to c"}}, "mean_isomer_shift_mm_per_s": 2.54}, "ground_state": {"method": "r²SCAN", "program": "dft", "energy_above_hull_meV_per_atom": 55, "magnetic_order": "none"}, "notes_on_the_results": {"notes": ["At Sn3, a coarser mesh of k-points changes the quadrupole splitting by 0.06 mm/s.", "By Löwdin's projections, Sn1's valence shell holds 1.53 s and 2.56 p electrons, of which the p orbital along the axis of Vzz holds 0.72 electrons, and the two across it 0.92 each on average; Sn3's valence shell holds 1.57 s and 2.56 p electrons, of which the p orbital along the axis of Vzz holds 0.72 electrons, and the two across it 0.92 each on average; Sn4's valence shell holds 1.55 s and 2.56 p electrons, of which the p orbital along the axis of Vzz holds 0.72 electrons, and the two across it 0.92 each on average. These counts move charge from anions to cations, so they compare only between sites with like neighbours, and to about 0.03 electron. In our tests such counts followed large changes of a gradient, but not always those of about 10%. In a few test crystals an s electron was worth about +3.6 mm/s of shift, and a p electron −0.4."]}, "run_times": {"this_property": ["r²SCAN single point with electric field gradients (12 atoms, 588 k-points): 10 s on 16 vCPUs (AMD EPYC).", "r²SCAN single point with electric field gradients (12 atoms, 288 k-points): 26 s on 4 vCPUs (AMD EPYC).", "r²SCAN single point (12 atoms, 288 k-points): 37 s on 4 vCPUs (AMD EPYC).", "Together these used 6.9 vCPU-minutes."]}}